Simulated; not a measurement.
{"formula": "Fe14GaAl", "space_group": "Cmmm", "property": "relaxed structure and formation energy", "method": {"name": "r²SCAN", "program": "dft", "known_error": "On magnetic metals in our tests, it missed measured formation enthalpies by 0.08 eV per atom and volumes by 2% on average. Its competing phases and elements may have used one too. Put on one zero, their energies agreed within 0.13 meV per atom in nine of ten, but about one magnetic run in fifty ended in another state."}, "notes": ["A learned potential took the relaxation's first steps, and DFT finished it. No distortion of lower symmetry was looked for, except any that an order of spins or orbitals brings, so the crystal may be unstable against one.", "The hull is built from a list of measured and predicted phases of these elements, in the same method. Most of those were relaxed by a learned potential and then loosely by DFT, which in a few left the potential's cell as it was.", "In our tests the cohesive energies of 22 transition metals missed by 0.4 eV per atom on average, and a compound carries its elements' errors in proportion.", "The states at the Fermi level are averaged over about 0.1 eV.", "A label such as Fe1 counts that element's sites, in the structure's order.", "The formation energy is relative to ferromagnetic bcc Fe, α-Ga and fcc Al.", "Our list of phases has no other structure of this formula, so none was compared.", "r²SCAN puts the magnetic metals Cr, Fe and Co too low in energy beside many of their compounds, so one that has been made can seem unstable, most of all where that element is among its competing phases. In our tests, the formation energies of CoSb, Co₂P, Zr₂Co, HfCo₂, FeGe, FeSi and Cr₃Si lay about 0.1 to 0.2 eV per atom above measured ones, but those of Pt's alloys with Cr or Fe (CrPt₃, FePt, FePt₃ and Fe₃Pt) lay about as far below.", "r²SCAN can give a metal moments that are too large, or that the real one lacks, and can choose the wrong order."], "values": {"formation_energy_eV_per_atom": -0.063, "energy_above_hull_meV_per_atom": 23, "cohesive_energy_eV_per_atom": 4.55, "band_gap_eV": 0.0, "states_at_fermi_level_per_eV_per_atom": 0.54, "unenhanced_sommerfeld_coefficient_mJ_per_K2_per_mol_of_atoms": 1.28, "density_g_per_cm3": 7.64, "volume_Å3_per_atom": 11.94, "magnetic_order": "ferromagnetic", "kind_of_order_is_decided_in_this_method": true, "net_moment_μB_per_formula_unit": 35.95, "dimensions_of_bonding": 3, "is_polar": false, "nearest_neighbours_Å": {"Fe–Fe": 2.45, "Fe–Al": 2.5, "Fe–Ga": 2.5}, "neighbours": {"Fe1 and Fe2": "12 Fe (8 at 2.45 to 2.50 and 4 at 2.85 to 2.87 Å)", "Fe3": "14 Fe at 2.50 to 2.96 Å", "Fe4": "8 Fe (4 at 2.46 and 4 at 2.87 Å), 2 Ga at 2.50 Å and 2 Al at 2.50 Å", "Fe5": "10 Fe (8 at 2.46 to 2.52 and 2 at 2.85 to 2.87 Å), 1 Al at 2.80 Å and 1 Ga at 2.82 Å", "Fe6": "12 Fe at 2.45 to 2.97 Å, 1 Ga at 2.53 Å and 1 Al at 2.53 Å", "Ga": "12 Fe (4 at 2.50, 4 at 2.53 and 4 at 2.82 Å) and 2 Al at 2.96 Å", "Al": "12 Fe (4 at 2.50, 4 at 2.53 and 4 at 2.80 Å) and 2 Ga at 2.96 Å"}, "lowest_mixture_of_other_formulas": [{"formula": "Fe5Al", "space_group": "C2/m", "share_of_atoms": 0.375, "formation_energy_eV_per_atom": -0.138, "structure_is_by_analogy": true}, {"formula": "Fe5Ga", "space_group": "C2/m", "share_of_atoms": 0.375, "formation_energy_eV_per_atom": -0.09, "structure_is_by_analogy": true}, {"formula": "Fe", "share_of_atoms": 0.25}], "energy_above_that_mixture_meV_per_atom": 23}, "structure": {"cell": {"a": 5.925, "b": 8.041, "c": 8.019}, "sites": [["Fe", "2a", 0, 0, 0], ["Fe", "2b", 0.5, 0, 0], ["Fe", "4e", 0.25, 0.25, 0], ["Fe", "4f", 0.25, 0.25, 0.5], ["Fe", "8n", 0, 0.2482, 0.2544], ["Fe", "8o", 0.251, 0, 0.244], ["Ga", "2c", 0.5, 0, 0.5], ["Al", "2d", 0, 0, 0.5]], "relaxed_in": "r²SCAN", "before_relaxation": {"source": "a calculated one from the Alexandria database", "space_group": "Cmmm", "cell": {"a": 5.842, "b": 8.03, "c": 8.014}, "sites": [["Fe", "2a", 0, 0, 0], ["Fe", "2b", 0.5, 0, 0], ["Fe", "4e", 0.25, 0.25, 0], ["Fe", "4f", 0.25, 0.25, 0.5], ["Fe", "8n", 0, 0.249, 0.2524], ["Fe", "8o", 0.2502, 0, 0.2443], ["Ga", "2c", 0.5, 0, 0.5], ["Al", "2d", 0, 0, 0.5]]}}, "notes_on_the_results": {"notes": ["The relaxed crystal is itself among the listed phases, one from Alexandria."]}, "run_times": {"relaxation_and_ground_state": ["The learned potential PET-OMat, first guess at the structure, which DFT may not use (16 atoms): 7 s on 4 vCPUs (Intel Xeon).", "r²SCAN single point, 15 runs: from 34 s (16 atoms, 240 k-points, spin-polarised, light settings) to 2.5 min (32 atoms, 120 k-points, spin-polarised, light settings) on 4 vCPUs, summing to 19 min.", "r²SCAN single point, 25 runs (spin-polarised): from 8 s (16 atoms, 240 k-points, light settings) to 66 s (32 atoms, 120 k-points, light settings) on 16 vCPUs, summing to 9.9 min.", "r²SCAN single point, 2 runs (32 atoms, 484 k-points, spin-polarised): 6 s each on one H100 GPU.", "r²SCAN relaxation, 2 runs (16 atoms, 240 k-points, spin-polarised): 98 s (6 steps) and 5.6 min (12 steps) on 4 vCPUs (Intel Xeon).", "r²SCAN relaxation, 2 runs (spin-polarised, 6 steps): 2.4 min (32 atoms, 120 k-points) and 6.2 min (16 atoms, 1,152 k-points) on 16 vCPUs.", "r²SCAN relaxation, 2 runs (spin-polarised): 6 s (16 atoms, 192 k-points, 7 steps) and 6 s (32 atoms, 120 k-points, 6 steps) on one H100 GPU.", "r²SCAN single point, 2 runs (16 atoms, 240 k-points, spin-polarised, light settings): 20 s each on 16 vCPUs (AMD EPYC).", "r²SCAN single point with band energies (16 atoms, 1,152 k-points, bands at 193 k-points, spin-polarised): 51 s on 16 vCPUs (AMD EPYC).", "Together these used 7.1 vCPU-hours and 25 s of an H100."]}}